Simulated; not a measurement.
{"formula": "La2NiAu", "space_group": "P2_1/m", "property": "electric field gradients and quadrupole couplings", "method": {"name": "r²SCAN", "program": "our DFT code", "known_error": "These runs use's own PAW data, which differ from the ground state's."}, "notes": ["The gradients are for atoms at rest. Vzz is the tensor's principal value of largest size. A coupling is the size of eQVzz/h, for the isotope's tabulated quadrupole moment Q (Stone, IAEA, INDC(NDS)-0833, 2021). A site's number counts its element's sites in the structure's order.", "Spin–orbit coupling is left out, which can move the gradients at and beside Au. In our tests it moved some heavy elements' by next to nothing, and Bi's in Bi₂Se₃ by over half."], "caution": "Some of these results are doubtful; see the notes after them.", "structure": {"cell": {"a": 6.188, "b": 4.379, "c": 7.978, "beta": 109.45}, "sites": [["La", "2e", 0.226, 0.25, 0.4441], ["La", "2e", 0.2276, 0.25, 0.9166], ["Ni", "2e", 0.6842, 0.25, 0.2944], ["Au", "2e", 0.6598, 0.25, 0.7911]], "relaxed_in": "r²SCAN", "starting_structure": "a calculated one from the Alexandria database"}, "values": {"sites": {"La1": {"Vzz_1e21_V_per_m2": 1.49, "asymmetry": 0.35, "isotope": "139La", "quadrupole_coupling_size_MHz": 7.4, "highest_NQR_line_MHz": 1.57}, "La2": {"Vzz_1e21_V_per_m2": -1.56, "asymmetry": 0.72, "isotope": "139La", "quadrupole_coupling_size_MHz": 7.79, "highest_NQR_line_MHz": 1.58}, "Ni": {"Vzz_1e21_V_per_m2": -5.63, "asymmetry": 0.35, "isotope": "61Ni", "quadrupole_coupling_size_MHz": 22.0, "highest_NQR_line_MHz": 11.2}, "Au": {"Vzz_1e21_V_per_m2": 24.4, "asymmetry": 0.46, "Vzz_axis": "along c", "isotope": "197Au", "quadrupole_coupling_size_MHz": 322, "highest_NQR_line_MHz": 167}}}, "ground_state": {"method": "r²SCAN", "program": "our DFT code", "energy_above_hull_meV_per_atom": 30, "magnetic_order": "none"}, "notes_on_the_results": {"notes": ["By Löwdin's projections in our DFT code, Au's d orbitals hold 9.55 electrons, and dxy + dx²−y² − (dxz + dyz)/2 − dz² is 0.00, with z along the axis of Vzz. These counts move charge from anions to cations, so they compare only between sites with like neighbours, and to about 0.03 electron. A positive imbalance makes Vzz more positive, but uneven p orbitals, which aren't counted, often outweigh it.", "The gradient at Au is less sure than the known error says. Those of linear gold(I) were 11 to 38% too small, and those of square-planar gold(III) up to 1.9 mm/s off, most of all where the measured one is near zero.", "The gradient at Ni is less sure than the known error says. In our repeats of gradients over 0.3 × 10²¹ V/m² that passed our other checks, our DFT code's and VASP's sizes differed by over a quarter at 17 of 48 sites of Ni, against 4% of the sites of most other elements.", "At La1, La2 and Ni, a coarser mesh of k-points may change the gradient by up to a quarter, or by 0.04 × 10²¹ V/m² where it is small.", "The remaining notes are on the crystal's structure and ground state.", "The crystal lies 30 meV per atom above another structure of this formula, one built by analogy with a form of La₂NiSb, in space group Pnma."]}, "run_times": {"this_property": ["Our DFT code, r²SCAN single point with electric field gradients (8 atoms, 1,960 k-points): 2.8 min on 16 vCPUs (Intel Xeon).", "Our DFT code, r²SCAN single point with electric field gradients on a coarser k-mesh as a check (8 atoms, 960 k-points): 99 s on 4 vCPUs (Intel Xeon).", "Our DFT code, r²SCAN single point (8 atoms, 420 k-points): 29 s on 16 vCPUs (Intel Xeon).", "Together these used 59 vCPU-minutes."]}}